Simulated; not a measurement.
{"formula": "NaNp5S8", "space_group": "I-4", "property": "Mössbauer parameters", "of": {"nucleus": "237Np"}, "method": {"name": "r²SCAN", "program": "dft", "known_error": "In our tests its isomer shifts missed 6 measured ones by 6 mm/s on average, of a range of 92."}, "notes": ["The parameters are for atoms at rest. They are calculated with harder PAW data than usual. Velocities are for the γ ray of 59.54 keV. The coupling is eQVzz, for the ground level's tabulated quadrupole moment Q of +3886 mb (Stone, IAEA, INDC(NDS)-0833, 2021). A site's number counts its element's sites in the structure's order.", "The isomer shift is against NpAl₂, from the density at the nucleus by a straight line that is fitted to the measured shifts of 6 sites. So few sites, of which only one is in a metal, make the known error itself unsure. The one of Np(VI) was missed by 16 mm/s when it was left out of the fit. We haven't compared this nucleus's calculated couplings with measured ones.", "Spin–orbit coupling is left out, which can move the gradients at and beside Np. In our tests it moved some heavy elements' by next to nothing, and Bi's in Bi₂Se₃ by over half.", "The gradients are those of the magnetic state, whose order, uneven filling of the orbitals or slight distortion can give a site a gradient or an asymmetry that the structure's symmetry forbids.", "The remaining notes are on the crystal's structure and ground state.", "A partly filled 5f shell has several states in r²SCAN, and a calculation can end in one that is up to 0.1 eV per atom above the lowest, with another gap and another ranking of the magnetic orders.", "The ground state's moments on neptunium are the spins alone, without the orbital moments that spin–orbit coupling brings. The real moments on neptunium, and their order, may be quite different, or they may vanish.", "r²SCAN puts the filled 5f levels of neptunium too high and the empty ones too low, so the real gap may be much wider than r²SCAN's.", "With spin–orbit coupling a gap in r²SCAN is usually too narrow, so it needn't be nearer the real one than the gap without.", "r²SCAN can choose the wrong magnetic order, or give one to a crystal that really has none."], "caution": "The crystal's structure or ground state is in some doubt; see the notes after the results.", "values": {"sites": {"Np1": {"isomer_shift_mm_per_s": 26, "quadrupole_coupling_mm_per_s": null}, "Np2": {"isomer_shift_mm_per_s": 26, "quadrupole_coupling_mm_per_s": null}}, "mean_isomer_shift_mm_per_s": 26}, "structure": {"cell": {"a": 8.524, "c": 8.527}, "sites": [["Na", "2a", 0, 0, 0], ["Np", "2c", 0, 0.5, 0.25], ["Np", "8g", 0.1324, 0.252, 0.6281], ["S", "8g", 0.0748, 0.3284, 0.9494], ["S", "8g", 0.0759, 0.1802, 0.3095]], "relaxed_in": "r²SCAN", "starting_structure": "a calculated one from the Alexandria database"}, "ground_state": {"method": "r²SCAN", "program": "dft", "energy_above_hull_meV_per_atom": 11, "magnetic_order": "antiferromagnetic"}, "notes_on_the_results": {"notes": ["At Np1 the calculation gives a quadrupole coupling eQVzz of +21.94 mm/s, from Vzz = +11.2 along c and η = 0.26, with Vzz in 10²¹ V/m².", "At Np2 the calculation gives a quadrupole coupling eQVzz of +32.00 mm/s, from Vzz = +16.4 and η = 0.38 to 0.65, with Vzz in 10²¹ V/m².", "No quadrupole coupling is given as a value, since the f shell may be partly filled, and this calculation can't be relied on for which of its orbitals are filled.", "No hyperfine field is given, since at Np it usually comes mostly from the 5f electrons' orbital moment, which needs spin–orbit coupling.", "The remaining notes are on the crystal's structure and ground state.", "In its magnetic order, a distortion shifts atoms by up to 0.03 Å, which is averaged out in the structure that is given.", "The ground state's band edges weren't searched for again with spin–orbit coupling, so its gap with that may be too wide."]}, "run_times": {"this_property": ["r²SCAN single point with electric field gradients (28 atoms, 60 k-points, spin-polarised, 800 eV cutoff): 20 min on 16 vCPUs (Intel Xeon)."]}}